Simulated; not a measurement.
{"reaction": "Mg(EtCp)2 + HF → Mg(EtCp)F + EtCpH", "what": "Exchange of EtCp in bis(ethylcyclopentadienyl)magnesium with HF, in the gas", "ligands": {"EtCp": "ethylcyclopentadienyl"}, "about": "Each species is calculated as one uncharged molecule in vacuum, in its lowest form found, whatever its form in a real solid, liquid or vapour. Molecules are chosen to fill series, and some have never been made.", "series": ["Exchange of EtCp in M(EtCp)2 with HF, in the gas", "Exchange of X in MgX2 with HF, in the gas", "Exchange of EtCp in Mg(EtCp)2 with a co-reactant, in the gas"], "method": {"program": "The DFT code, in Gaussian basis sets, with all electrons and scalar relativity (X2C).", "structures": "Shapes, conformers and spins were searched with the learned potential OrbMol-v2. The lowest few of each spin were then relaxed in PBE0-D3(BJ), which also gave the harmonic vibrations. That used x2c-TZVPPall on C and H, and the energies' basis on other atoms.", "energies": "Single points on those structures, each with a search for lower electronic states, in x2c-TZVPPall (quadruple zeta from K on) with added diffuse functions, and with no counterpoise correction. Open shells are unrestricted, and so is a singlet where that lowers it. Each species has the spin that is lowest in ωB97M-V, which is the main method. ωB97M(2) is a double hybrid.", "CCSD(T)": "On restricted Hartree–Fock orbitals, in x2c-TZVPPall, plus MP2's change on going to x2c-QZVPPall with added diffuse functions. Hf to Hg instead have cc-pwCVTZ-PP and cc-pwCVQZ-PP, with core potentials. The valence is correlated, with any shells just under it, and the rest is frozen. It isn't extrapolated to a complete basis.", "thermal_terms": "An ideal gas at 1 bar, of rigid rotors with PBE0-D3(BJ)'s unscaled harmonic vibrations. The entropy of modes under about 100 cm⁻¹ is damped by Grimme's formula. Only one conformer counts, so entropies and free energies of floppy molecules are rough. All the methods share these terms, and the spin–orbit shift.", "charges_and_bond_orders": "Intrinsic charges and spin populations come from the DFT code's own form of intrinsic atomic orbitals, and bond orders are Wiberg–Mayer indices in similar orbitals.", "spin_orbit_coupling": "Only degenerate radicals' first-order lowering is counted, from their PBE0 orbitals, or for a free atom from the DFT code's built-in PBE atom."}, "check_against_measurements": "This reaction counts as unchecked, as the check had too few cases like it. On 30 measured exchange enthalpies (nearly all the mean, per ligand, of replacing all of a centre's halides, methyls or hydrides with HF or water), ωB97M-V is off by a mean of 5 kJ/mol (11%), and passes the marks that were set beforehand.", "check_of_the_search": "Of 139 random reactions that were searched again, with 2.5 times the effort and other random starts, 0 of 263 species and 2 of 32 saddles came out over 4 kJ/mol lower. The largest fall in a barrier was 41 kJ/mol (13%). The reaction enthalpies moved by a mean of 0.1 kJ/mol (0.04%). That leaves out 1 whose repeat hadn't ended.", "products_less_reactants": {"enthalpy_at_298_K_kJ_per_mol": {"ωB97M-V": -27.5, "PBE0-D3(BJ)": -21.4, "r²SCAN-D4": -27.4, "ωB97M(2)": -26.2, "CCSD(T)": -27.7}, "agreement": "The 5 values agree on its sign. They span 6 kJ/mol, or 23% of ωB97M-V's.", "its_parts_kJ_per_mol": {"ωB97M-V electronic energy": -28.4, "spin–orbit shift": 0.0, "PBE0-D3(BJ) zero-point energy": 5.1, "heating to 298 K": -4.1}, "PBE0-D3(BJ)_entropy_at_298_K_J_per_mol_K": 57, "ωB97M-V_Gibbs_energy_at_1_bar_kJ_per_mol": {"298 K": -45, "500 K": -57, "700 K": -69}, "D3(BJ)_dispersion's_part_of_PBE0's_value_kJ_per_mol": 18.6}, "barrier": {"path": "One step, in the reactant's spin, in which one molecule of the co-reactant binds to the centre, and passes a hydrogen to the leaving ligand's donor atom. No other mechanism was searched, and one may be faster. Any complex of the two reactants isn't calculated here. Where a Lewis acid meets a base such as NH3 or H2O, the barrier from their complex can be higher by 100 kJ/mol or more.", "search": "It's the lowest found in 40 tries with the learned potential OrbMol-v2, refined in PBE0-D3(BJ). Only the potential's own saddle, which lies close by, was followed downhill to both sides.", "check_against_measurements": "This kind of step is unchecked, as the check had no such case. A check on 9 measured activation energies (of β-hydride elimination from alkyls of B, Al and Ga, and of the decay of SiH4, Si2H6 and GeH4) missed its marks, as only 5 gave a saddle in PBE0. With ωB97M-V added for such saddles, 9 of the same cases give one, and ωB97M-V is off by a mean of 10 kJ/mol (6.3%), and most on Si2H6, whose saddle lies under its products. Its changes between like molecules are 83% off, and too few are clear for a verdict.", "notes": ["The saddle lies below the separate reactants, which first bind to each other.", "In enthalpy the saddle lies below the separate products, so parting those takes more than this barrier."], "from_the_separate_reactants_to_the_saddle_without_tunnelling": {"enthalpy_at_298_K_kJ_per_mol": {"ωB97M-V": -30.1, "PBE0-D3(BJ)": -36.5, "r²SCAN-D4": -49.0, "ωB97M(2)": -25.4, "CCSD(T)": -21.6}, "agreement": "The 5 values agree on its sign. They span 27 kJ/mol, or 91% of ωB97M-V's.", "its_parts_kJ_per_mol": {"ωB97M-V electronic energy": -20.8, "spin–orbit shift": 0.0, "PBE0-D3(BJ) zero-point energy": -4.6, "heating to 298 K": -4.7}, "PBE0-D3(BJ)_entropy_at_298_K_J_per_mol_K": -137, "ωB97M-V_Gibbs_energy_at_1_bar_kJ_per_mol": {"298 K": 11, "500 K": 40, "700 K": 69}, "D3(BJ)_dispersion's_part_of_PBE0's_value_kJ_per_mol": -6.3}, "saddle_in_PBE0-D3(BJ)": {"imaginary_wavenumber_cm⁻¹": 638, "breaking": [{"bond": "F–H", "length_Å": 1.141, "order": 0.4}, {"bond": "Mg–C", "length_Å": 3.152, "order": 0.0}], "forming": [{"bond": "C–H", "length_Å": 1.434, "order": 0.34}, {"bond": "Mg–F", "length_Å": 1.932, "order": 0.14}], "moving_hydrogen's_intrinsic_charge_e": 0.38, "centre's_intrinsic_charge_e": 1.75, "atoms_Å": "Mg 0.000 0.000 0.000; C 0.721 2.198 -0.065; C 0.860 1.687 -1.378; C 2.131 1.544 -2.158; C 3.250 0.841 -1.401; C -0.443 1.379 -1.845; C -1.375 1.695 -0.831; C -0.653 2.200 0.275; H 1.527 2.528 0.574; H 2.478 2.537 -2.466; H 1.916 1.004 -3.084; H 2.962 -0.175 -1.120; H 3.500 1.371 -0.481; H 4.156 0.776 -2.006; H -0.676 0.981 -2.822; H -2.447 1.581 -0.894; H -1.076 2.552 1.205; C 0.275 -3.010 0.893; C 0.502 -2.802 -0.509; C 1.710 -3.252 -1.263; C 1.776 -2.759 -2.697; C -0.572 -2.065 -0.999; C -1.516 -1.859 0.072; C -1.013 -2.473 1.207; H 0.817 -3.722 1.503; H 2.607 -2.933 -0.722; H 1.741 -4.347 -1.252; H 1.776 -1.667 -2.743; H 0.923 -3.115 -3.278; H 2.684 -3.112 -3.188; H -0.716 -1.763 -2.027; H -2.477 -1.372 -0.020; H -1.479 -2.490 2.182; F 1.256 -0.685 1.299; H 0.916 -1.772 1.228"}}, "rates": {"method": "Transition-state theory for this one path, with no tunnelling or recrossing, for a free precursor molecule in 100 Pa of the co-reactant. It's capped where the step or its reverse would outrun the collisions of hard spheres 5 Å across. Where the two bind by over about 90 kJ/mol, most of the precursor can be held as their complex, and reacts more slowly than this. It's the forward rate alone, in the high-pressure limit, so a small molecule at a reactor's pressure can be far slower, and a surface far faster. The rates aren't checked against measurements, and an error of 10 kJ/mol changes one 8-fold at 300 °C. The methods share their entropies, whose error can be tenfold too, and isn't in the spread.", "200 °C": {"log10_of_the_rate_per_s": {"ωB97M-V": 6.0, "PBE0-D3(BJ)": 6.8, "r²SCAN-D4": 6.9, "ωB97M(2)": 5.5, "CCSD(T)": 5.1}, "spread_across_methods_in_powers_of_ten": 1.8, "at the cap that the reactants' meeting sets": ["r²SCAN-D4"], "in_ωB97M-V": {"set_by": "the saddle", "ΔH_kJ_per_mol": -31, "log10_of_the_prefactor_of_exp(−ΔH/RT)_per_s": 2.6}}, "300 °C": {"log10_of_the_rate_per_s": {"ωB97M-V": 5.5, "PBE0-D3(BJ)": 6.1, "r²SCAN-D4": 6.9, "ωB97M(2)": 5.1, "CCSD(T)": 4.7}, "spread_across_methods_in_powers_of_ten": 2.2, "at the cap that the reactants' meeting sets": ["r²SCAN-D4"], "in_ωB97M-V": {"set_by": "the saddle", "ΔH_kJ_per_mol": -31, "log10_of_the_prefactor_of_exp(−ΔH/RT)_per_s": 2.7}}, "400 °C": {"log10_of_the_rate_per_s": {"ωB97M-V": 5.1, "PBE0-D3(BJ)": 5.6, "r²SCAN-D4": 6.6, "ωB97M(2)": 4.8, "CCSD(T)": 4.5}, "spread_across_methods_in_powers_of_ten": 2.1, "in_ωB97M-V": {"set_by": "the saddle", "ΔH_kJ_per_mol": -30, "log10_of_the_prefactor_of_exp(−ΔH/RT)_per_s": 2.8}}}, "species": [{"species": "Mg(EtCp)2", "name": "bis(ethylcyclopentadienyl)magnesium", "formula": "C14H18Mg", "spin": "singlet", "starts_relaxed": {"by the learned potential": 44, "by DFT, until clearly higher": 2}, "in_PBE0-D3(BJ)": {"bonds_to_the_centre": [{"ligand": "EtCp", "count": 2, "binds": "by 5 of its 5 possible donor atoms", "distances_Å": {"Mg–C": [2.315, 2.318, 2.32, 2.324, 2.344]}, "sum_of_those_bonds'_orders": 0.31, "ligand's_intrinsic_charge_e": -0.89}], "angles_degrees": {"EtCp–Mg–EtCp": [180]}, "centre's_charge_e": {"intrinsic": 1.78, "Bader": 1.71}, "dipole_moment_D": 0.65, "highest_filled_level_eV": -6.04, "orbital_gap_eV": 5.79, "zero_point_energy_kJ_per_mol": 735.8, "entropy_at_298_K_J_per_mol_K": 509, "strongest_harmonic_infrared_bands_[cm⁻¹,km/mol]": [[506, 100], [776, 209], [785, 84], [844, 123], [3122, 136]], "atoms_Å": "Mg 0.000 0.000 0.000; C 0.862 2.114 0.412; C 1.254 1.762 -0.904; C 2.654 1.646 -1.424; C 3.607 0.905 -0.499; C 0.069 1.619 -1.666; C -1.043 1.895 -0.834; C -0.551 2.203 0.452; H 1.528 2.309 1.240; H 3.047 2.652 -1.610; H 2.629 1.153 -2.399; H 3.270 -0.120 -0.326; H 3.679 1.395 0.473; H 4.613 0.861 -0.922; H 0.029 1.366 -2.716; H -2.081 1.876 -1.132; H -1.145 2.462 1.316; C 0.970 -1.852 1.018; C 0.715 -2.210 -0.328; C 1.737 -2.648 -1.332; C 1.531 -2.077 -2.727; C -0.690 -2.156 -0.514; C -1.292 -1.782 0.712; C -0.264 -1.592 1.661; H 1.948 -1.810 1.478; H 2.731 -2.377 -0.966; H 1.731 -3.742 -1.390; H 1.574 -0.985 -2.714; H 0.559 -2.362 -3.133; H 2.297 -2.436 -3.417; H -1.217 -2.386 -1.428; H -2.351 -1.664 0.888; H -0.395 -1.304 2.694"}}, {"species": "HF", "name": "hydrogen fluoride", "formula": "HF", "smiles": "F", "spin": "singlet"}, {"species": "Mg(EtCp)F", "name": "(ethylcyclopentadienyl)fluoromagnesium", "formula": "C7H9FMg", "spin": "singlet", "starts_relaxed": {"by the learned potential": 32, "by DFT, until clearly higher": 3}, "in_PBE0-D3(BJ)": {"bonds_to_the_centre": [{"ligand": "EtCp", "count": 1, "binds": "by 5 of its 5 possible donor atoms", "distances_Å": {"Mg–C": [2.285, 2.286, 2.288, 2.291, 2.31]}, "sum_of_those_bonds'_orders": 0.29, "ligand's_intrinsic_charge_e": -0.9}, {"ligand": "F", "count": 1, "distances_Å": {"Mg–F": 1.759}, "bond_order": 0.26, "relaxed_force_constant_N_per_m": 318, "ligand's_intrinsic_charge_e": -0.88}], "angles_degrees": {"EtCp–Mg–F": [178]}, "centre's_charge_e": {"intrinsic": 1.78, "Bader": 1.73}, "dipole_moment_D": 2.87, "highest_filled_level_eV": -6.87, "orbital_gap_eV": 6.18, "zero_point_energy_kJ_per_mol": 373.4, "entropy_at_298_K_J_per_mol_K": 402, "strongest_harmonic_infrared_bands_[cm⁻¹,km/mol]": [[745, 52], [799, 179], [853, 62], [3041, 43], [3113, 36]], "atoms_Å": "Mg 0.000 0.000 0.000; C -0.188 -1.250 -1.911; C -0.359 -2.131 -0.815; C 0.502 -3.311 -0.485; C 1.000 -3.333 0.954; C -1.519 -1.706 -0.116; C -2.064 -0.583 -0.787; C -1.239 -0.297 -1.898; H 0.599 -1.318 -2.649; H -0.060 -4.229 -0.685; H 1.354 -3.325 -1.170; H 0.169 -3.342 1.661; H 1.614 -2.456 1.174; H 1.608 -4.218 1.148; H -1.940 -2.181 0.760; H -2.964 -0.053 -0.510; H -1.393 0.489 -2.622; F 1.019 1.023 1.006"}}, {"species": "EtCpH", "name": "1-ethylcyclopentadiene", "formula": "C7H10", "smiles": "CCC1=CC=CC1", "spin": "singlet"}], "run_times": ["search over shapes, conformers and spins, with the learned potential OrbMol-v2, 4 runs (2 to 33 atoms): 10 to 315 s each on 4 vCPUs (AMD EPYC).", "PBE0-D3(BJ) relaxations and vibrations, in the DFT code (33 atoms): 314 s on 16 vCPUs (AMD EPYC).", "single points in four functionals, with PBE0's charges and bond orders, in the DFT code, 2 runs (33 to 35 atoms): 179 to 228 s each on 16 vCPUs (AMD EPYC).", "PBE0-D3(BJ) relaxations and vibrations, in the DFT code (2 atoms): 4 s on 4 vCPUs (AMD EPYC).", "single points in four functionals, with PBE0's charges and bond orders, in the DFT code (2 atoms): 9 s on 4 vCPUs (AMD EPYC).", "PBE0-D3(BJ) relaxations and vibrations, in the DFT code, 2 runs (17 to 18 atoms): 26 to 152 s each on 8 vCPUs (AMD EPYC).", "single points in four functionals, with PBE0's charges and bond orders, in the DFT code, 2 runs (17 to 18 atoms): 40 to 88 s each on 8 vCPUs (AMD EPYC).", "CCSD(T) in a triple-zeta basis, and MP2 in a quadruple-zeta one, in the DFT code (33 atoms): 104 s on one H100.", "CCSD(T) in a triple-zeta basis, and MP2 in a quadruple-zeta one, in the DFT code (2 atoms): 3 s on 4 vCPUs (AMD EPYC).", "CCSD(T) in a triple-zeta basis, and MP2 in a quadruple-zeta one, in the DFT code, 2 runs (17 to 18 atoms): 94 to 401 s each on 16 vCPUs (AMD EPYC).", "search for the saddle point, with the learned potential OrbMol-v2 (35 atoms): 1,448 s on 4 vCPUs (AMD EPYC).", "PBE0-D3(BJ) saddle search and vibrations, in the DFT code (35 atoms): 246 s on 16 vCPUs (AMD EPYC).", "CCSD(T) in a triple-zeta basis, and MP2 in a quadruple-zeta one, in the DFT code (35 atoms): 87 s on one H200."]}